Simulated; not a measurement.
{"material": "amorphous AlN", "defect": "interstitial Li", "method": "These results are calculated by density functional theory, in the hybrid HSE06 unless a key names another functional. The film is modelled by 6 periodic cells, with no surface, which were chosen from 12 for a low energy and a wide gap. First the learned potential PET-MAD-S 1.6 quenched them from the melt at about 100 K/ps, with springs to keep hot anions from pairing. r²SCAN then aged each by keeping whichever of over 100 local disturbances lowered it, and r²SCAN+rVV10 relaxed it to zero stress. Plain r²SCAN then relaxed its atoms once more. Each site is a random hollow of a cell. The film only relaxes about the defect, and isn't melted or annealed with it, so an impurity that was there during growth may be bonded otherwise. The search can move the defect by a bond or more, and to another place at each charge. Our plane-wave PAW DFT code relaxed each charge at fixed volume and spin, first in r²SCAN (500 eV) from distorted starts and from the neighbouring charges' structures, and then in HSE06 (450 eV) from the best of those, at the k-point (¼, ¼, ¼), with Γ too for the band edges. Spin–orbit coupling and zero-point motion are left out. Charged cells have Kumagai and Oba's correction, and vertical levels that of Gake et al., both in our own code, with the film's dielectric constants from perturbation theory in r²SCAN, at Γ in one to three of its cells.", "known_error": "In our tests, mostly on vacancies, H and main-group guests in oxides and nitrides, a site's thermodynamic level in HSE06 moved by 0.05 eV in VASP at the same structures (root mean square), by 0.2 in a cell four times as large, and by 0.2 with 60% more starts, which moved a mean of six sites by 0.1. Most hardly moved, and a few by 1 eV or more. Those starts moved HSE06's vertical levels by 0.4 eV, and formation energies in both HSE06 and r²SCAN by 0.2, apart from two sites in Si₃N₄. Where we compared them, HSE06's gaps of such cells lay from about 1.5 eV under measured ones (SiO₂ and AlN) to about 1 over (Nb₂O₅), so whether a level near an edge is in a real film's gap isn't settled.", "check_against_measurements": "We found no measured level of an identified defect in an amorphous nitride. In HSE06, eleven vertical levels in amorphous oxides were 0.9 eV from measured absorption, photoemission and detrapping energies (root mean square), which misses our bar of 0.6, though an absorption also has the attraction that these leave out. The error in a change was 1.2 eV, against 2.1 for predicting none. HSE06's thermodynamic levels in two silicate glasses failed against redox potentials in melts: under 80% of pairs were in order, and changes were worse than predicting none. A melt compensates each charge and these cells don't, and the errors follow the defect's charge, by about 1 eV for each unit.", "definitions": "A level is the Fermi level at which two relaxed charges are equal in energy, whatever barrier lies between them. A vertical level keeps the atoms of its first charge, and has no attraction between electron and hole. Each method's edges are its own highest filled and lowest empty levels of the same cell with nothing added. They can be tail states, and they and the film's own traps can lie on the miscoordinated atoms that a fast quench leaves. U is the level at which a charge gains an electron less that at which it loses one. It is given only at sites where every carrier is on or beside the defect, and the spin on the Li changes in both steps with no bond between anions made or broken, so its mean needn't be the difference of the mean levels. A carrier counts as spread if under about half of it lies in a sphere of 15 atoms' volume. So small a cell can't hold a shallow, hydrogen-like state. A state with no unpaired electron is spin-restricted. Each method has its own state of each charge, which is the lowest that it found, except that one with a spread carrier has to be 0.7 eV lower to count, and one with a carrier trapped elsewhere 0.5 eV. Charges that weren't tried can be lower, as the film itself can trap further carriers. A bond is any contact within 0.45 Å of the covalent radii's sum that no third atom bridges at over 80°. Formation energies have the Fermi level at the method's own valence edge, and exchange atoms with bcc Li. They leave out what the glass itself gained, where undoing the defect shows a gain. If the Li held all the change, its formal valence would be the charge. An atom's spin or share is that in its Voronoi cell.", "charges_tried": ["+1", "0"], "site": "1 of 6", "place_angstrom": [3.79, 6.92, 4.67], "the_host_cells_atoms_by_number_of_bonds_in_r2scan": {"Al": {"3": 3, "4": 49, "5": 2}, "N": {"3": 2, "4": 51, "5": 1}}, "structure_before_relaxing_made_from_the_r2scan_host": {"lattice_angstrom": [[10.972, -0.127, -0.09], [-0.129, 10.337, -0.141], [-0.092, -0.14, 10.443]], "positions_angstrom": {"Al1": [5.47, 5.63, 4.34], "Al2": [7.01, 1.34, 4.86], "Al3": [6.74, 2.03, 1.72], "Al4": [10.19, 6.32, 4.29], "Al5": [3.84, 8.6, 9.27], "Al6": [10.75, 4.83, 9.37], "Al7": [0.8, 8.57, 9.4], "Al8": [9.38, 4.44, 1.67], "Al9": [1.65, 6.93, 5.14], "Al10": [2.84, 5.23, 2.66], "Al11": [7.05, 6.81, 0.55], "Al12": [7.99, 4.62, 7.83], "Al13": [0.64, 9.15, 3.95], "Al14": [5.4, 4.92, 1.94], "Al15": [9.89, 7.21, 7.39], "Al16": [7.62, 1.52, 7.86], "Al17": [5.3, 0.27, 7.46], "Al18": [8.82, 9.22, 3.79], "Al19": [3.38, 9.88, 4.87], "Al20": [5.1, 5.78, 8.97], "Al21": [0.51, 3.76, 3.93], "Al22": [2.85, 6.71, 0.05], "Al23": [0.71, 2.56, 0.64], "Al24": [5.67, 0.58, 10.02], "Al25": [2.01, 1.23, 3.03], "Al26": [10.78, 9.93, 0.9], "Al27": [3.81, 2.55, 0.87], "Al28": [4.61, 7.52, 6.63], "Al29": [10.83, 4.55, 6.49], "Al30": [7.0, 8.49, 8.48], "Al31": [8.34, 4.03, 4.35], "Al32": [1.98, 2.13, 6.27], "Al33": [9.34, 7.15, -0.18], "Al34": [4.79, 7.89, 2.25], "Al35": [5.08, 0.34, 2.57], "Al36": [6.36, 3.67, 9.68], "Al37": [7.57, 9.3, 1.2], "Al38": [2.52, 3.76, 8.76], "Al39": [2.58, 9.75, 1.14], "Al40": [0.64, 7.19, 1.79], "Al41": [4.37, 2.76, 3.86], "Al42": [7.81, 6.54, 2.83], "Al43": [3.14, 4.66, 5.68], "Al44": [10.6, 0.41, 8.47], "Al45": [9.1, 2.41, 10.29], "Al46": [0.74, 9.64, 6.51], "Al47": [8.67, 9.6, 6.28], "Al48": [2.26, 6.15, 7.94], "Al49": [7.73, 6.75, 5.73], "Al50": [2.4, 0.83, 9.16], "Al51": [5.85, 8.85, 4.79], "Al52": [9.99, 1.54, 5.62], "Al53": [9.47, 1.6, 2.7], "Al54": [5.18, 3.38, 6.76], "N55": [8.71, 6.1, 1.23], "N56": [3.77, 8.3, 0.71], "N57": [3.51, 0.99, 1.84], "N58": [4.13, 0.13, 9.01], "N59": [1.88, 8.89, 5.3], "N60": [8.19, 7.98, 7.05], "N61": [5.94, 7.04, 5.39], "N62": [6.19, 1.79, 6.59], "N63": [10.28, 0.98, 10.23], "N64": [6.8, 0.02, 8.61], "N65": [6.06, 4.54, 7.99], "N66": [1.33, 0.89, 7.56], "N67": [0.32, 3.02, 5.7], "N68": [9.24, 0.91, 7.22], "N69": [8.5, 4.9, 6.07], "N70": [7.76, 8.08, 10.09], "N71": [6.0, 5.39, 0.2], "N72": [1.4, 10.07, 10.19], "N73": [8.68, 7.36, 4.2], "N74": [1.93, 4.93, 4.28], "N75": [0.96, 4.72, 8.14], "N76": [0.52, 7.38, 3.55], "N77": [1.17, 9.91, 2.4], "N78": [2.24, 7.64, 8.94], "N79": [10.5, 3.85, 0.26], "N80": [7.4, 9.87, 4.85], "N81": [2.93, 1.44, 4.68], "N82": [0.0, 6.48, 6.11], "N83": [4.41, 6.22, 2.89], "N84": [2.27, 2.5, 10.09], "N85": [6.92, 4.95, 3.31], "N86": [10.84, 8.04, 0.34], "N87": [8.68, 2.14, 4.41], "N88": [3.38, 5.31, 9.24], "N89": [8.44, 2.71, 1.56], "N90": [4.63, 9.35, 6.15], "N91": [3.94, 3.73, 2.26], "N92": [9.92, 4.64, 3.47], "N93": [5.26, 7.59, 8.43], "N94": [9.4, 5.9, 8.72], "N95": [4.79, 4.11, 5.09], "N96": [5.9, 1.79, 3.42], "N97": [3.23, 3.27, 7.09], "N98": [8.01, 3.02, 8.94], "N99": [3.1, 6.41, 6.32], "N100": [10.26, 9.9, 5.0], "N101": [9.12, 10.03, 2.12], "N102": [0.51, 2.34, 2.6], "N103": [4.54, 9.26, 3.49], "N104": [6.39, 0.22, 1.23], "N105": [1.79, 5.93, 1.28], "N106": [6.67, 7.82, 2.07], "N107": [5.6, 2.51, 0.18], "N108": [10.71, 8.84, 7.85], "Li109": [3.79, 6.92, 4.67]}}, "gap_in_hse06_ev": 3.72, "gap_in_r2scan_ev": 2.96, "levels": [{"charges": "+1/0", "above_valence_edge_in_hse06_ev": 2.97, "below_conduction_edge_in_hse06_ev": 0.76, "above_valence_edge_in_r2scan_ev": 2.29, "notes_on_hse06": ["Here a carrier lies mainly on the film's atoms beyond the defect's first neighbours at charge 0, in a trap that the film has anyway or that the defect made."]}], "states_in_hse06": [{"charge": "+1", "unpaired_electrons": 0, "lowest_of_the_charges_tried_at_fermi_levels": "below 2.97 eV", "formation_energy_in_r2scan_ev": -1.72, "correction_included_in_hse06_ev": 0.26, "bonds_of_the_added_Li": "N at 1.95, N at 2.04, N at 2.33, Al at 2.46, Al at 2.57, Al at 2.57 Å", "unpaired_electrons_tried_in_either_method": [0], "starts": {"HSE06": 1, "r²SCAN": 7}, "largest_force_ev_per_angstrom": 0.007, "relaxed_positions_of_atoms_that_moved_over_0.15_angstrom": {"Li109": [3.75, 7.49, 4.29]}}, {"charge": "0", "unpaired_electrons": 1, "carriers": "some trapped elsewhere in the film", "lowest_of_the_charges_tried_at_fermi_levels": "above 2.97 eV", "formation_energy_in_r2scan_ev": 0.57, "bonds_of_the_added_Li": "N at 1.94, N at 2.08, N at 2.32, N at 2.33, Al at 2.51 Å", "atoms_with_most_spin": [{"atom": "Al29", "spin": 0.32, "from_the_added_atom_angstrom": 5.4, "bonds": "N at 1.88, N at 1.92, N at 1.92 Å"}, {"atom": "Al6", "spin": 0.14, "from_the_added_atom_angstrom": 7.0, "bonds": "N at 1.78, N at 1.81, N at 1.84 Å"}, {"atom": "Al12", "spin": 0.1, "from_the_added_atom_angstrom": 6.2, "bonds": "N at 1.86, N at 1.99, N at 2.00, N at 2.11 Å"}], "unpaired_electrons_tried_in_either_method": [1], "starts": {"HSE06": 2, "r²SCAN": 13}, "largest_force_ev_per_angstrom": 0.006, "relaxed_positions_of_atoms_that_moved_over_0.15_angstrom": {"Al6": [10.57, 4.65, 9.14], "Al9": [1.49, 6.83, 5.17], "Al29": [10.88, 4.4, 6.59], "N69": [8.15, 4.99, 5.93], "N82": [-0.1, 6.37, 6.13], "Li109": [3.77, 7.45, 4.31]}}]}